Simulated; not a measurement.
{"formula": "La4Zr3O12", "space_group": "P1", "property": "point defect", "of": {"defect": "N on O's site", "site": ["O", "1a", 0.663, 0.4872, 0.1846]}, "method": {"name": "r²SCAN supercell at one k-point, searched from several starting structures in PBEsol, relaxed in VASP, given its energies by single points in our DFT code, corrected for its size, and set against HSE06's band edges", "program": "VASP 6.6.1 for the supercells' structures, with our DFT code for their energies, our DFT code for the band edges and the permittivity, and pydefect 0.10.1 for the correction", "known_error": "Twenty-four acceptors' levels were 0.26 eV from measured ones on average, and mostly too deep; formation energies were 0.5 eV off for Schottky and Frenkel pairs, nearly all in halides, and a like calculation of neutral oxygen vacancies was 0.8 eV off. All those tests but the oxygen vacancies' had VASP's energies for the supercells, and not our DFT code's. The cells weren't relaxed again in our DFT code, which would usually change the energies only slightly. A capture's relaxation and emission peak are more sensitive to that."}, "notes": ["No charge more positive than +3 was calculated, though it may reach one, so a level may be missing, and the formation energy too high. Only the nearest neighbours are listed, so longer bonds may be left out. HSE06 often makes so wide a gap too narrow, by a few tenths of an eV or, in the widest, by over 2 eV, so levels may lie further from one edge or both than is given, and one just inside the true gap may be missed. The edges' error also passes into the formation energies of charged states, and of those with a shallow or localised carrier.", "The remaining notes are on the crystal's structure and ground state.", "The gap in r²SCAN is typically 20 to 30% too narrow, by our tests."], "caution": "Some of these results are doubtful; see the notes after them.", "structure": {"cell": {"a": 6.622, "b": 6.635, "c": 6.638, "alpha": 98.03, "beta": 98.81, "gamma": 100.44}, "sites": [["La", "1a", 0, 0, 0], ["La", "1a", 0.0981, 0.2662, 0.5671], ["La", "1a", 0.4024, 0.788, 0.7201], ["La", "1a", 0.5629, 0.0938, 0.2636], ["Zr", "1a", 0.3245, 0.5352, 0.1561], ["Zr", "1a", 0.7177, 0.4068, 0.8758], ["Zr", "1a", 0.8445, 0.7008, 0.4631], ["O", "1a", 0.023, 0.3791, 0.9584], ["O", "1a", 0.1016, 0.9446, 0.6737], ["O", "1a", 0.1052, 0.5824, 0.4159], ["O", "1a", 0.275, 0.2513, 0.2676], ["O", "1a", 0.2855, 0.81, 0.0546], ["O", "1a", 0.3974, 0.4544, 0.8392], ["O", "1a", 0.5244, 0.7588, 0.4076], ["O", "1a", 0.6384, 0.0971, 0.9184], ["O", "1a", 0.663, 0.4872, 0.1846], ["O", "1a", 0.7522, 0.3183, 0.5696], ["O", "1a", 0.7701, 0.6994, 0.7692], ["O", "1a", 0.8801, 0.9529, 0.3097]], "relaxed_in": "r²SCAN", "starting_structure": "a guess, made by putting other elements into another crystal's structure, and relaxing or resizing it with learned potentials"}, "values": {"host_band_gap_eV": 5.47, "stable_charges": null, "transition_levels": [{"charges": "+3/+2", "above_valence_band_eV": null, "below_conduction_band_eV": null}, {"charges": "+2/+1", "above_valence_band_eV": null, "below_conduction_band_eV": null}, {"charges": "+1/-1", "above_valence_band_eV": null, "below_conduction_band_eV": null}], "formation_energy_with_fermi_level_at_valence_band_top_eV": {"+3": null, "+2": -3.03, "+1": null, "0": 2.0, "-1": 3.94}, "formation_energy_with_fermi_level_in_mid_gap_eV": null, "growth_for_these_energies": {"favours_the_defect": "most", "chemical_potentials_from_elements_at_0_K_eV": {"N": -1.03, "O": -4.37}, "in_equilibrium_with": ["the phases into which the crystal would decompose, in its place", "N₂ gas at 1000 K and 1 bar", "solid La₂O₃ from the Materials Project", "solid La₂Zr₂O₇ from the Materials Project", "solid LaZr₄N₆ from Alexandria"]}, "unpaired_electrons": {"+3": null, "+2": 1, "+1": null, "-1": 0}, "capture_of_a_carrier": {"charge_before": 0, "captures": "electron", "zero_phonon_line_eV": 3.53, "relaxation_energy_eV": null, "mean_phonon_energy_meV": null, "huang_rhys_factor": null, "classical_barrier_to_nonradiative_capture_eV": null, "emission_peak_if_radiative_eV": null, "emission_width_at_300_K_eV": null}}, "ground_state": {"method": "r²SCAN", "program": "our DFT code", "energy_above_hull_meV_per_atom": 65, "magnetic_order": "none"}, "notes_on_the_results": {"notes": ["Charges from +3 to −1 were calculated, in a supercell of 57 atoms whose images lie 9.5 Å apart. There, at one mean-value k-point, away from Γ, VASP relaxed 19 defect structures with PBEsol, and then, with r²SCAN, the best at each charge that the defect held. A relaxation stops, often at its first step in the second functional, once it is predicted to gain under 4 meV more in the first or 8 meV in the second, and that gain is counted. One that runs out of steps may have up to 50 meV left. The size correction (after Kumagai and Oba) uses a static permittivity of 22 to 30 by axis. Of three sites it is on the one that is lowest at a charge of −1, by 0.09 and 0.15 eV in PBEsol. Its other charges were started only there, and on another site its levels may differ. Of the twelve sites that O has, only three were calculated.", "Aligned by the mean electrostatic potential, HSE06's valence-band top lies 0.70 eV below r²SCAN's, and its conduction-band bottom 0.38 eV above r²SCAN's, whose gap is 4.39 eV with the supercell's settings. Unless it is said below, a deep level stays put while those edges move, so its depth changes by that edge's shift.", "The formation energies and levels are from single points in our DFT code with r²SCAN, at the same k-point, on the structures that VASP relaxed: the perfect cell's and the defect's at charges of +3, +2, +1, 0 and −1. The elements' energies are our DFT code's too, as the chemical potentials are. The structures, the spins, the orbitals that decide which states count and the relaxation that follows a capture are VASP's. So are r²SCAN's own gap and band edges above, and the energy by which the perfect crystal traps a carrier, which therefore compares only roughly with the energies here.", "At a charge of −1, it has 3 Zr at 2.11 to 2.21 Å, 1 O at 2.63 Å and 1 La at 2.66 Å, where O had 3 Zr at 2.15 to 2.30 Å, 1 O at 2.56 Å and 1 La at 2.72 Å. At a charge of +2, with one unpaired electron and 87% of the atoms' spin on one N and one O, it has 1 O at 1.35 Å and 2 Zr at 2.16 to 2.26 Å, where O had 3 Zr at 2.15 to 2.30 Å, 1 O at 2.56 Å and 1 La at 2.72 Å (of which 1 La is now 3.50 Å away, 1 Zr is now 3.79 Å away and 1 O is now 3.03 Å away), and lies 1.3 Å off the site, and one O atom has moved 0.8 Å towards the defect's site. At a charge of +3, it has 2 O at 1.48 to 1.51 Å, 1 Zr at 2.21 Å and 1 La at 2.86 Å, where O had 3 Zr at 2.15 to 2.30 Å, 1 O at 2.56 Å and 1 La at 2.72 Å (of which 2 Zr are now 2.91 to 4.10 Å away and 1 O is now 3.28 Å away), and lies 1.6 Å off the site, and one O atom has moved 0.8 Å towards the defect's site.", "At a charge of +1 it or the atoms near it can rearrange, but the best such structure that was found didn't come out stable: it has 1 O at 1.51 Å and 2 Zr at 2.09 to 2.19 Å, where O had 3 Zr at 2.15 to 2.30 Å, 1 O at 2.56 Å and 1 La at 2.72 Å (of which 1 La is now 3.14 Å away, 1 Zr is now 3.72 Å away and 1 O is now 3.02 Å away), and lies 1.1 Å off the site.", "These energies put the crystal 65 meV per atom above its competing phases of other formulas, so it is taken as level with them, which narrows the chemical potentials' range or fixes them.", "At a charge of 0 the defect can capture an electron from the conduction-band bottom, which frees 3.53 eV. The energy that the atoms then give to phonons is too sensitive to the small forces that were left on the initial structure, so it isn't given, and nor is what follows from it. Any error in HSE06's gap passes into these energies. This capture is at the level (0/−1), 1.95 eV above the valence-band top and 3.53 eV below the conduction-band bottom. That isn't among the levels above, since the state at a charge of 0 didn't come out stable. In that state, with one unpaired electron and 67% of the atoms' spin on one N, it has 3 Zr at 2.18 to 2.45 Å, 1 O at 2.47 Å and 1 La at 2.80 Å, where O had 3 Zr at 2.15 to 2.30 Å, 1 O at 2.56 Å and 1 La at 2.72 Å. The electron is taken from its band's edge, though by this method it first traps itself in this crystal, by 0.66 eV, which would lower the zero-phonon line by as much.", "Much of the conduction-band bottom lies on La, whose 4f levels r²SCAN misplaces, so the defect's levels are less sure than usual.", "The closed shell at a charge of +1 came out unstable beside a stable open one, from whose structure it wasn't started. So a lower form or spin of it may have been missed, and its energy and levels aren't settled. That charge may be the lowest in mid-gap, so the energy there isn't settled.", "These numbers aren't settled, and are only for information. Counted from the valence-band top, the runs put the level (+2/−1) at 2.32 eV. In mid-gap the formation energy came out at 1.20 eV.", "N₂ and O₂ are taken as no richer than at 1000 K and 1 bar, and all else is at 0 K. With the Fermi level near enough to the valence-band top, or less than 1.53 eV below the conduction-band bottom, its energy is below zero, so it would form until it had pushed the Fermi level back. No growth is in equilibrium with so unstable a crystal. Its own atoms' chemical potentials are on average 0.06 eV higher than those that are used, and one element's may be many times that, which would shift the formation energies, but not the levels.", "With two or more holes, this defect may have a lower structure than the search found, since the atoms around it can then bond or move in more ways than were tried. So the values that this is likeliest to change aren't given, and the others are for the structures that were found.", "The remaining notes are on the crystal's structure and ground state.", "Another structure of this formula, one built by analogy with a form of Y₄Zr₃O₁₂, in space group P-1, lies 24 meV per atom below the crystal."]}, "run_times": {"this_property": ["Our DFT code, r²SCAN single point (19 atoms, 36 k-points): 22 s on 4 vCPUs (AMD EPYC).", "Our DFT code, HSE06 single point with band energies (19 atoms, 3×3×3 k-mesh, bands at 6 k-points): 2.9 min on 16 vCPUs (AMD EPYC).", "Our DFT code, r²SCAN single point with band energies (19 atoms, 75 k-points, bands at 4 k-points): 12 s on 16 vCPUs (AMD EPYC).", "Our DFT code, r²SCAN DFPT Γ-point phonons, permittivity and Born charges with their ground state (19 atoms, 36 k-points, further k-points of its own for the field's response): 81 s on 16 vCPUs (AMD EPYC).", "pydefect, finite-size charge corrections, 22 runs: 2 to 3 s each on 4 vCPUs, summing to 54 s.", "Our DFT code, r²SCAN single point, 6 runs (57 atoms, 1 k-point): from 17 s to 48 s (spin-polarised) on 4 vCPUs (Intel Xeon), summing to 2.8 min.", "Its runs, timed or not, include those on the perfect crystal, and any on an element, but not those behind its hull of competing phases."]}}